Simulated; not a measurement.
{"title": "The resistivity that dilute W adds to CuAl", "method": "Plane-wave PAW DFT in our DFT code, at 570 eV with a Fermi–Dirac smearing of 0.1 eV. In a small cell of 80 sites, r²SCAN relaxed each defect from one or more shaken starts with no symmetry, and the lowest end was searched for lower electronic and magnetic states in each functional but LAK, which is run without spin, and only where r²SCAN finds no moment. A moment that gains under 0.01 eV is dropped. That form, and up to two within 0.2 eV of it, were then relaxed with their symmetry held in a large cell of 240 sites at the crystal's own lattice, which chose between them. The resistivity is that of a lone defect in the infinite metal, to all orders in the large cell's self-consistent potential (on 3×3×3 k-points), and is averaged over its equivalent sites and orientations. One at.% is one defect for each 100 of the crystal's atoms. PBEsol, RPBE and LAK take the same structure, scaled to their own volume of the crystal. It's the cold, dilute limit, with no phonons, clusters or Kondo effect, and with no spin–orbit coupling unless that is named.", "our tests": "In our r²SCAN tests on about ten symmetric defects in six good metals, a denser mesh or a smearing of 0.04 eV changed the resistivity by at most 2%, and a cell of half the size by at most 4% (or 5% for one very weak scatterer). On 28 impurities' places, about twice as many fresh starts of the same kinds found nothing lower by more than about 0.01 eV, but other kinds of start often did. The functionals' spread is no bound on the error. Where H, B, C, N, O, F, P, S, Cl or Ar stands for a host atom, it was also searched from farther off that site. That found a lower form or pair at about one site in five, as their records say. Other guests had that search only in a few roomy hosts. About 600 of the searched sites also had a wider search in VASP, which led to a still lower form or pair at about 4% of them, so some of the rest probably have one too.", "lab check": "This method passed its lab check on elemental metals. The main method differed from the measured residual resistivities of 67 solutes and vacancies, in 12 elemental metals, by 30% on average, where our limit for passing is 35%. The 6 vacancies were off by a factor of 1.6 on average (5 too high), and the 12 solutes in cobalt by a factor of 1.6 on average (11 too low). The worst was a magnetic solute, too low by a factor of 4.9 in r²SCAN, but within a quarter in three other functionals. The main method differed from 6 less certain values, among them Ru's only two, by a factor of 2.3 on average. We found no measurement for Rh, Ir or a compound.", "host": {"formula": "CuAl", "structure": "space group C2/m", "space group": "C2/m (12)", "a, b and c in r²SCAN, Å": [11.977, 4.065, 6.856], "α, β and γ, degrees": [90.0, 124.9, 90.0]}, "defects": [{"defect": "W on the Al site 2d", "the added resistivity in the dilute limit, in µΩ·cm per at.%, as a mean over directions": {"r²SCAN": 47.7, "PBEsol": 47.1, "RPBE": 46.1, "LAK": 47.2}, "the methods' range, as % of their mean": 3, "that resistivity along each axis, in r²SCAN": {"a": 64.5, "b": 33.8, "c": 41.6}, "that resistivity from the small cell, in r²SCAN": {"relaxed": 47.9, "with the host's atoms left on their sites": 46.8, "relaxed, with spin–orbit coupling": 45.7}, "the relaxed defect, in r²SCAN": {"nearest atoms' distances from it, Å (and those of their sites in the perfect crystal)": ["2 Cu at 2.47 (2.38)", "4 Cu at 2.65 (2.55)", "4 Al at 2.75 (2.87)", "2 Al at 2.76 (2.88)"], "largest move of a host atom, Å": 0.13, "swelling of the crystal at a fixed number of sites, Å³, from the stress": 5.6, "Bader charge, e": -1.11}, "search": {"starts": 1}, "doubts": ["Some of these results are doubtful; see the notes after them."], "notes_on_the_results": {"doubts": ["In r²SCAN it lies 1.2 eV above two separate defects, W on the Cu site 4i (number 2) and Cu on the Al site 2d, so it's probably only metastable against parting into those."]}}, {"defect": "W on the Al site 4i (number 1)", "the added resistivity in the dilute limit, in µΩ·cm per at.%, as a mean over directions": {"r²SCAN": 41.8, "PBEsol": 42.2, "RPBE": 40.5, "LAK": 39.9}, "the methods' range, as % of their mean": 6, "that resistivity along each axis, in r²SCAN": {"a": 53.1, "b": 32.8, "c": 37.7}, "that resistivity from the small cell, in r²SCAN": {"relaxed": 42.0, "with the host's atoms left on their sites": 42.5, "relaxed, with spin–orbit coupling": 40.6}, "the relaxed defect, in r²SCAN": {"nearest atoms' distances from it, Å (and those of their sites in the perfect crystal)": ["1 Cu at 2.55 (2.38)", "1 Cu at 2.59 (2.48)", "1 Cu at 2.64 (2.57)", "1 Cu at 2.68 (2.54)", "4 Al at 2.75 (2.88)", "2 Cu at 2.76 (2.71)", "1 Al at 2.95 (3.17)"], "largest move of a host atom, Å": 0.24, "distance from the site's middle, Å": 0.12, "swelling of the crystal at a fixed number of sites, Å³, from the stress": 1.4, "Bader charge, e": -0.56}, "search": {"starts": 1}, "doubts": ["Some of these results are doubtful; see the notes after them."], "notes_on_the_results": {"doubts": ["In r²SCAN it lies 0.5 eV above two separate defects, W on the Cu site 4i (number 2) and Cu on the Al site 4i (number 1), so it's probably only metastable against parting into those."]}}, {"defect": "W on the Al site 4i (number 2)", "the added resistivity in the dilute limit, in µΩ·cm per at.%, as a mean over directions": {"r²SCAN": 37.5, "PBEsol": 38.4, "RPBE": 37.5, "LAK": 35.7}, "the methods' range, as % of their mean": 7, "that resistivity along each axis, in r²SCAN": {"a": 44.1, "b": 34.0, "c": 31.9}, "that resistivity from the small cell, in r²SCAN": {"relaxed": 37.3, "with the host's atoms left on their sites": 36.5, "relaxed, with spin–orbit coupling": 36.1}, "the relaxed defect, in r²SCAN": {"nearest atoms' distances from it, Å (and those of their sites in the perfect crystal)": ["2 Cu at 2.54 (2.45)", "2 Cu at 2.59 (2.54)", "2 Cu at 2.61 (2.56)", "1 Al at 2.74 (2.91)", "1 Cu at 2.74 (2.72)", "1 Al at 2.75 (2.82)", "1 Cu at 2.81 (2.83)", "1 Al at 2.94 (3.06)"], "largest move of a host atom, Å": 0.18, "distance from the site's middle, Å": 0.08, "swelling of the crystal at a fixed number of sites, Å³, from the stress": 2.4, "Bader charge, e": -0.14}, "search": {"starts": 1}, "doubts": ["Some of these results are doubtful; see the notes after them."], "notes_on_the_results": {"doubts": ["In r²SCAN it lies 0.7 eV above two separate defects, W on the Cu site 4i (number 2) and Cu on the Al site 4i (number 2), so it's probably only metastable against parting into those."]}}, {"defect": "W on the Cu site 2a", "the added resistivity in the dilute limit, in µΩ·cm per at.%, as a mean over directions": {"r²SCAN": 33.9, "PBEsol": 33.6, "RPBE": 32.1, "LAK": 32.3}, "the methods' range, as % of their mean": 5, "that resistivity along each axis, in r²SCAN": {"a": 42.9, "b": 26.9, "c": 31.1}, "that resistivity from the small cell, in r²SCAN": {"relaxed": 34.2, "with the host's atoms left on their sites": 35.3, "relaxed, with spin–orbit coupling": 34.1}, "the relaxed defect, in r²SCAN": {"nearest atoms' distances from it, Å (and those of their sites in the perfect crystal)": ["4 Al at 2.56 (2.50)", "4 Cu at 2.61 (2.54)", "2 Al at 2.63 (2.60)"], "largest move of a host atom, Å": 0.08, "swelling of the crystal at a fixed number of sites, Å³, from the stress": 11.4, "Bader charge, e": -2.51}, "search": {"starts": 1}}, {"defect": "W on the Cu site 4i (number 1)", "the added resistivity in the dilute limit, in µΩ·cm per at.%, as a mean over directions": {"r²SCAN": 39.9, "PBEsol": 38.2, "RPBE": 36.8, "LAK": 39.9}, "the methods' range, as % of their mean": 8, "that resistivity along each axis, in r²SCAN": {"a": 47.0, "b": 34.4, "c": 34.8}, "that resistivity from the small cell, in r²SCAN": {"relaxed": 40.3, "with the host's atoms left on their sites": 41.8, "relaxed, with spin–orbit coupling": 40.3}, "the relaxed defect, in r²SCAN": {"nearest atoms' distances from it, Å (and those of their sites in the perfect crystal)": ["1 Al at 2.48 (2.41)", "2 Al at 2.55 (2.47)", "1 Al at 2.56 (2.63)", "1 Cu at 2.62 (2.45)", "1 Cu at 2.63 (2.55)", "1 Al at 2.64 (2.57)", "2 Al at 2.66 (2.77)", "2 Cu at 2.66 (2.55)"], "largest move of a host atom, Å": 0.19, "distance from the site's middle, Å": 0.22, "swelling of the crystal at a fixed number of sites, Å³, from the stress": 11.0, "Bader charge, e": -3.57}, "search": {"starts": 1}}, {"defect": "W on the Cu site 4i (number 2)", "the added resistivity in the dilute limit, in µΩ·cm per at.%, as a mean over directions": {"r²SCAN": 40.5, "PBEsol": 38.5, "RPBE": 36.6, "LAK": 41.6}, "the methods' range, as % of their mean": 13, "that resistivity along each axis, in r²SCAN": {"a": 48.6, "b": 31.4, "c": 39.2}, "that resistivity from the small cell, in r²SCAN": {"relaxed": 41.2, "with the host's atoms left on their sites": 41.7, "relaxed, with spin–orbit coupling": 41.2}, "the relaxed defect, in r²SCAN": {"nearest atoms' distances from it, Å (and those of their sites in the perfect crystal)": ["1 Al at 2.56 (2.49)", "2 Al at 2.56 (2.56)", "2 Al at 2.59 (2.53)", "1 Al at 2.59 (2.63)", "1 Cu at 2.64 (2.56)", "1 Al at 2.65 (2.64)", "1 Cu at 2.67 (2.63)", "2 Cu at 2.70 (2.61)", "1 Cu at 3.04 (3.10)"], "largest move of a host atom, Å": 0.1, "swelling of the crystal at a fixed number of sites, Å³, from the stress": 10.0, "Bader charge, e": -3.26}, "search": {"starts": 1}}], "where it sits": {"about": "Each place's energy over the lowest one's, in eV, with any host atom that it replaces returned to the crystal. Vibrations are left out, and this doesn't say how much dissolves. The energies depend on the host's chemical potentials, and are given at the two outer bounds, where one of its own point defects costs nothing. A compound that forms a second phase first can stop an eV or more short of either. A functional is left out if those defects lack it, or if in it they would form by themselves. A place that is lowest at both bounds is lowest at any composition, and otherwise these don't settle it.", "at the bound that is rich in Cu": {"on the Al site 2d": {"r²SCAN": 1.16, "PBEsol": 1.06, "RPBE": 1.15}, "on the Al site 4i (number 1)": {"r²SCAN": 0.84, "PBEsol": 0.82, "RPBE": 0.97}, "on the Al site 4i (number 2)": {"r²SCAN": 1.23, "PBEsol": 1.21, "RPBE": 1.37}, "on the Cu site 2a": {"r²SCAN": 0.77, "PBEsol": 0.72, "RPBE": 0.68}, "on the Cu site 4i (number 1)": {"r²SCAN": 0.28, "PBEsol": 0.27, "RPBE": 0.21}, "on the Cu site 4i (number 2)": {"r²SCAN": 0.0, "PBEsol": 0.0, "RPBE": 0.0}}, "at the bound that is rich in Al": {"on the Al site 2d": {"r²SCAN": 2.06, "PBEsol": 1.99, "RPBE": 1.94}, "on the Al site 4i (number 1)": {"r²SCAN": 1.75, "PBEsol": 1.75, "RPBE": 1.77}, "on the Al site 4i (number 2)": {"r²SCAN": 2.14, "PBEsol": 2.14, "RPBE": 2.17}, "on the Cu site 2a": {"r²SCAN": 0.77, "PBEsol": 0.72, "RPBE": 0.68}, "on the Cu site 4i (number 1)": {"r²SCAN": 0.28, "PBEsol": 0.27, "RPBE": 0.21}, "on the Cu site 4i (number 2)": {"r²SCAN": 0.0, "PBEsol": 0.0, "RPBE": 0.0}}, "halfway between those": {"on the Al site 2d": {"r²SCAN": 1.61, "PBEsol": 1.52, "RPBE": 1.55}, "on the Al site 4i (number 1)": {"r²SCAN": 1.3, "PBEsol": 1.28, "RPBE": 1.37}, "on the Al site 4i (number 2)": {"r²SCAN": 1.69, "PBEsol": 1.68, "RPBE": 1.77}, "on the Cu site 2a": {"r²SCAN": 0.77, "PBEsol": 0.72, "RPBE": 0.68}, "on the Cu site 4i (number 1)": {"r²SCAN": 0.28, "PBEsol": 0.27, "RPBE": 0.21}, "on the Cu site 4i (number 2)": {"r²SCAN": 0.0, "PBEsol": 0.0, "RPBE": 0.0}}}, "series": ["The resistivity of W in place of an atom in conductors for wiring", "The resistivity of foreign atoms on the Al site 2d of CuAl", "The resistivity of foreign atoms on the Al site 4i (number 1) of CuAl", "The resistivity of foreign atoms on the Al site 4i (number 2) of CuAl", "The resistivity of foreign atoms on the Cu site 2a of CuAl", "The resistivity of foreign atoms on the Cu site 4i (number 1) of CuAl", "The resistivity of foreign atoms on the Cu site 4i (number 2) of CuAl"], "structures, in r²SCAN": {"crystal": {"primitive vectors, Å": [[0.0, -4.0646, 0.0], [-5.9887, 2.0323, 0.0005], [-2.067, 2.0323, -5.6235]], "atoms, Å": ["Al -4.0278 0 -2.8115", "Al -2.0112 -2.0323 -3.0278", "Al -6.0445 2.0323 -2.5952", "Al -1.4504 -2.0323 -0.0246", "Al -6.6052 2.0323 -5.5984", "Cu 0 0 0", "Cu -5.9096 0 -4.2724", "Cu -2.146 0 -1.3506", "Cu -3.792 -2.0323 -1.2823", "Cu -4.2636 2.0323 -4.3407"], "supercell, in primitive vectors": [[4, 1, 1], [-2, 1, 1], [-1, -3, 1]]}, "W on the Al site 2d": {"place in the crystal, Å": [-4.028, 0.0, -2.811], "nearest atoms, from there": ["W 0 0 0", "Cu -1.936 0 -1.53", "Cu 1.936 0 1.53", "Cu -0.281 -2.091 -1.608", "Cu 0.281 -2.091 1.608", "Cu -0.281 2.091 -1.608", "Cu 0.281 2.091 1.608", "Al -1.931 -1.945 0.244", "Al 1.931 -1.945 -0.244", "Al -1.931 1.945 0.244", "Al 1.931 1.945 -0.244", "Al 0.49 0 -2.72", "Al -0.49 0 2.72", "Al -3.988 0 -0.227", "Al 3.988 0 0.227", "Cu -1.959 2.034 2.84", "Cu -1.959 -2.034 2.84", "Cu 1.959 2.034 -2.84", "Cu 1.959 -2.034 -2.84", "Al 0 -4.066 0", "Al 0 4.066 0", "Al -2.603 -2.043 -2.835", "Al 2.603 -2.043 2.835", "Al -2.603 2.043 -2.835", "Al 2.603 2.043 2.835", "Al -3.416 0 2.796", "Al 3.416 0 -2.796"]}, "W on the Al site 4i (number 1)": {"place in the crystal, Å": [-2.011, -2.032, -3.028], "nearest atoms, from there": ["W -0.01 0 -0.119", "Cu -1.804 0 1.813", "Cu 2.225 0 -1.34", "Cu -0.145 -2.074 1.691", "Cu -0.145 2.074 1.691", "Cu -0.042 0 -2.709", "Al 1.908 -1.903 0.403", "Al 1.908 1.903 0.403", "Al -1.942 -1.931 0.167", "Al -1.942 1.931 0.167", "Cu -2.354 0 -1.422", "Al 0.604 0 2.764", "Al 1.372 -2.023 -2.499", "Al 1.372 2.023 -2.499", "Al -1.479 2.019 -2.589", "Al -1.479 -2.019 -2.589", "Al 4.028 0 0.202", "Al -4.029 0 0.443", "Al 0.009 -4.07 0.001", "Al 0.009 4.07 0.001", "Cu 2.025 -2.042 3.035", "Cu 2.025 2.042 3.035", "Cu 2.152 0 -3.916", "Al -2.544 2.041 3.057", "Al -2.544 -2.041 3.057", "Cu 3.777 -2.057 -1.296", "Cu 3.777 2.057 -1.296"]}, "W on the Al site 4i (number 2)": {"place in the crystal, Å": [-1.45, -2.032, -0.025], "nearest atoms, from there": ["W 0.078 0 -0.014", "Cu -0.72 -2.092 -1.317", "Cu -0.72 2.092 -1.317", "Cu 1.476 -2.115 0.023", "Cu 1.476 2.115 0.023", "Cu -0.776 2.097 1.291", "Cu -0.776 -2.097 1.291", "Cu -2.363 0 -1.26", "Al -0.42 0 2.682", "Cu -2.381 0 1.344", "Al 2.829 0 0.053", "Al -0.53 0 -2.888", "Al 1.392 -2.002 -2.519", "Al 1.392 2.002 -2.519", "Al 1.501 2.001 2.57", "Al 1.501 -2.001 2.57", "Al -3.077 2.035 0.047", "Al -3.077 -2.035 0.047", "Al -0.007 -4.11 0.005", "Al -0.007 4.11 0.005", "Al -2.589 -2.052 -2.788", "Al -2.589 2.052 -2.788", "Cu 3.624 2.044 1.371", "Cu 3.624 -2.044 1.371", "Cu 3.678 2.043 -1.255", "Cu 3.678 -2.043 -1.255", "Al 3.425 0 -2.779"]}, "W on the Cu site 2a": {"place in the crystal, Å": [0.0, 0.0, 0.0], "nearest atoms, from there": ["W 0 0 0", "Al -1.519 -2.055 -0.063", "Al 1.519 2.055 0.063", "Al 1.519 -2.055 0.063", "Al -1.519 2.055 -0.063", "Cu -2.279 0 1.265", "Cu 2.279 0 -1.265", "Cu -2.209 0 -1.388", "Cu 2.209 0 1.388", "Al 0.071 0 2.626", "Al -0.071 0 -2.626", "Al -1.93 2.013 2.765", "Al -1.93 -2.013 2.765", "Al 1.93 2.013 -2.765", "Al 1.93 -2.013 -2.765", "Cu 0 -4.08 0", "Cu 0 4.08 0", "Al -2.038 -2.053 -3.044", "Al 2.038 2.053 3.044", "Al 2.038 -2.053 3.044", "Al -2.038 2.053 -3.044", "Cu -3.842 -2.051 -1.308", "Cu 3.842 2.051 1.308", "Cu 3.842 -2.051 1.308", "Cu -3.842 2.051 -1.308", "Al -4.565 0 0.017", "Al 4.565 0 -0.017"]}, "W on the Cu site 4i (number 1)": {"place in the crystal, Å": [-5.91, 0.0, -4.272], "nearest atoms, from there": ["W 0.118 0 -0.187", "Al -2.053 0 1.163", "Al 1.885 0 1.556", "Al -0.14 -1.947 1.612", "Al -0.14 1.947 1.612", "Al -0.773 -2.093 -1.346", "Al -0.773 2.093 -1.346", "Cu -2.204 0 -1.422", "Cu 1.748 -2.1 -0.039", "Cu 1.748 2.1 -0.039", "Cu -0.033 0 -2.802", "Al 2.504 0 -1.313", "Cu 1.651 1.986 -2.629", "Cu 1.651 -1.986 -2.629", "Cu 0.003 -4.102 -0.003", "Cu 0.003 4.102 -0.003", "Cu -2.23 2.053 2.936", "Cu -2.23 -2.053 2.936", "Cu 2.16 -2.053 3.04", "Cu 2.16 2.053 3.04", "Cu -4.366 0 -0.074", "Al -3.651 2.046 -1.39", "Al -3.651 -2.046 -1.39", "Al -1.523 0 4.225", "Al 1.386 0 4.332", "Cu 3.885 2.057 -1.363", "Cu 3.885 -2.057 -1.363"]}, "W on the Cu site 4i (number 2)": {"place in the crystal, Å": [-3.792, -2.032, -1.282], "nearest atoms, from there": ["W 0.017 0 0.006", "Al -0.288 -2.059 -1.481", "Al -0.288 2.059 -1.481", "Al 1.839 0 -1.792", "Al -2.239 0 -1.272", "Al -0.81 2.077 1.304", "Al -0.81 -2.077 1.304", "Cu -2.259 0 1.35", "Al 2.393 0 1.184", "Cu -0.096 0 2.673", "Cu 1.714 -2.099 -0.108", "Cu 1.714 2.099 -0.108", "Cu -0.448 0 -2.997", "Cu 1.554 1.998 2.486", "Cu 1.554 -1.998 2.486", "Cu 0.002 -4.119 0", "Cu 0.002 4.119 0", "Cu -2.122 -2.061 -3.023", "Cu -2.122 2.061 -3.023", "Cu -4.367 0 -0.062", "Al -3.701 2.048 1.27", "Al -3.701 -2.048 1.27", "Al 1.82 0 4.09", "Al -2.151 0 3.933"]}}, "run_times": ["r²SCAN relaxation of the perfect crystal in our DFT code (10 atoms): 43 s on 8 vCPUs (AMD EPYC).", "r²SCAN relaxations from several starts, without symmetry, in our DFT code, 6 runs (80 atoms): 356 to 1,515 s each on 16 vCPUs (AMD EPYC, Intel Xeon, Intel Xeon 6975P-C).", "r²SCAN search for lower electronic states in our DFT code, 6 runs (80 atoms): 384 to 2,035 s each on 16 vCPUs (AMD EPYC, AMD EPYC 9755, Intel Xeon, Intel Xeon 6975P-C).", "PBEsol stresses of the perfect crystal, for its volume, in our DFT code (10 atoms): 108 s on 8 vCPUs (AMD EPYC).", "PBEsol search for lower electronic states in our DFT code, 6 runs (80 atoms): 229 to 1,301 s each on 16 vCPUs (AMD EPYC, Intel Xeon, Intel Xeon 6975P-C).", "RPBE stresses of the perfect crystal, for its volume, in our DFT code (10 atoms): 80 s on 8 vCPUs (AMD EPYC).", "RPBE search for lower electronic states in our DFT code, 6 runs (80 atoms): 414 to 758 s each on 16 vCPUs (AMD EPYC 9755, Intel Xeon, Intel Xeon 6975P-C).", "r²SCAN relaxation in our DFT code, 2 runs (240 atoms): 441 to 506 s each on 16 vCPUs (AMD EPYC 9755, Intel Xeon 6975P-C).", "r²SCAN residual resistivity in our DFT code, 18 runs (80 to 240 atoms): 197 to 1,547 s each on 16 vCPUs (AMD EPYC, AMD EPYC 9755, Intel Xeon, Intel Xeon 6975P-C, Intel Xeon Platinum 8488C).", "PBEsol residual resistivity in our DFT code, 6 runs (240 atoms): 404 to 1,292 s each on 16 vCPUs (AMD EPYC, AMD EPYC 9755, Intel Xeon, Intel Xeon 6975P-C).", "RPBE residual resistivity in our DFT code, 3 runs (240 atoms): 682 to 1,315 s each on 16 vCPUs (Intel Xeon, Intel Xeon 6975P-C).", "LAK stresses of the perfect crystal, for its volume, in our DFT code (10 atoms): 170 s on 8 vCPUs (AMD EPYC).", "LAK residual resistivity in our DFT code, in which at least one calculation stopped for want of memory, 5 runs: 260 to 834 s each on 16 vCPUs (AMD EPYC 9R45, Intel Xeon 6975P-C, Intel Xeon Platinum 8488C).", "LAK residual resistivity in our DFT code, 5 runs (240 atoms): 39 to 46 s each on one H100.", "r²SCAN+SOC residual resistivity in our DFT code, 2 runs (80 atoms): 1,607 to 2,171 s each on 16 vCPUs (Intel Xeon, Intel Xeon 6975P-C).", "r²SCAN single point on the perfect supercell in our DFT code, 2 runs (80 to 240 atoms): 45 to 86 s each on 16 vCPUs (AMD EPYC).", "PBEsol single point on the perfect supercell in our DFT code (240 atoms): 87 s on 16 vCPUs (AMD EPYC).", "RPBE single point on the perfect supercell in our DFT code (240 atoms): 68 s on 16 vCPUs (AMD EPYC).", "r²SCAN stresses of the perfect crystal, for its volume, in our DFT code (10 atoms): 105 s on 8 vCPUs (AMD EPYC).", "r²SCAN relaxation in our DFT code, in which at least one calculation stopped for want of memory, 4 runs: 164 to 332 s each on 16 vCPUs (AMD EPYC, Intel Xeon 6975P-C).", "r²SCAN relaxation in our DFT code, 4 runs (240 atoms): 22 to 29 s each on one H100.", "RPBE residual resistivity in our DFT code, in which at least one calculation stopped for want of memory, 3 runs: 551 to 1,015 s each on 16 vCPUs (Intel Xeon, Intel Xeon 6975P-C, Intel Xeon Platinum 8259CL).", "RPBE residual resistivity in our DFT code, 3 runs (240 atoms): 32 to 38 s each on one H100.", "r²SCAN+SOC residual resistivity in our DFT code, in which at least one calculation stopped for want of memory, 4 runs: 107 to 195 s each on 16 vCPUs (AMD EPYC 9755, Intel Xeon, Intel Xeon 6975P-C).", "r²SCAN+SOC residual resistivity in our DFT code, 4 runs (80 atoms): 69 to 75 s each on one H100.", "LAK residual resistivity in our DFT code (240 atoms): 728 s on 16 vCPUs (Intel Xeon 6975P-C)."]}